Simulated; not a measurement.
{"formula": "TaV2Sn", "space_group": "P4/mmm", "property": "Mössbauer parameters", "of": {"nucleus": "119Sn"}, "method": {"name": "r²SCAN", "program": "dft", "known_error": "In our tests its isomer shifts missed 27 measured ones by 0.12 mm/s on average, and its splittings were typically a quarter off, and too large for tin(II)."}, "notes": ["The parameters are for atoms at rest. Velocities are for the γ ray of 23.87 keV. The splitting has the sign of eQVzz, for the excited level's tabulated quadrupole moment Q of −132 mb (Stone, IAEA, INDC(NDS)-0833, 2021).", "The hyperfine field rests on the calculated magnetic order, leaves out its orbital and dipolar parts, and isn't given as a value. At Sb in Pd₂MnSb it was 15% too large (Phys. Rev. C 13, OSTI 7362589).", "The isomer shift is against CaSnO₃ or SnO₂, from the density at the nucleus by a straight line that is fitted to the measured shifts of 27 sites. How well it ranks similar crystals hasn't been tested.", "Spin–orbit coupling is left out, which can move the gradients at and beside Ta and Sn. In our tests it moved some heavy elements' by next to nothing, and Bi's in Bi₂Se₃ by over half.", "The gradients are those of the magnetic state, whose order, uneven filling of the orbitals or slight distortion can give a site a gradient or an asymmetry that the structure's symmetry forbids.", "The remaining notes are on the crystal's structure and ground state.", "r²SCAN can give a metal moments that are too large, or that the real one lacks, and can choose the wrong order."], "values": {"sites": {"Sn": {"isomer_shift_mm_per_s": 1.38, "quadrupole_splitting_mm_per_s": -0.51, "Vzz_1e21_V_per_m2": 6.1, "asymmetry": 0, "Vzz_axis": "along c", "contact_hyperfine_field_T": null}}}, "structure": {"cell": {"a": 4.367, "c": 3.446}, "sites": [["Ta", "1a", 0, 0, 0], ["V", "2e", 0, 0.5, 0.5], ["Sn", "1c", 0.5, 0.5, 0]], "relaxed_in": "r²SCAN", "starting_structure": "a calculated one from the Alexandria database"}, "ground_state": {"method": "r²SCAN", "program": "dft", "energy_above_hull_meV_per_atom": 35, "magnetic_order": "antiferromagnetic"}, "notes_on_the_results": {"notes": ["At Sn the calculation gives a contact hyperfine field of zero.", "By Löwdin's projections, Sn's valence shell holds 1.29 s and 3.21 p electrons, of which the p orbital along the axis of Vzz holds 0.99 electrons, and the two across it 1.11 each on average. These counts move charge from anions to cations, so they compare only between sites with like neighbours, and to about 0.03 electron. In our tests an imbalance of under 0.2 electron followed the gradient poorly. In a few test crystals an s electron was worth about +3.6 mm/s of shift, and a p electron −0.4."]}, "run_times": {"this_property": ["r²SCAN single point with electric field gradients, 2 runs (8 atoms, spin-polarised): 23 s (1,440 k-points) and 33 s (3,042 k-points) on 16 vCPUs (Intel Xeon).", "r²SCAN single point (8 atoms, 640 k-points, spin-polarised): 44 s on 4 vCPUs (Intel Xeon).", "Together these used 18 vCPU-minutes."]}}